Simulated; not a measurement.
{"formula": "YAgZnGa2", "space_group": "I-4m2", "property": "relaxed structure and formation energy", "method": {"name": "r²SCAN", "program": "dft", "known_error": "On alloys and other crystals with few anions or none in our tests, it missed measured formation enthalpies by 0.05 eV per atom and volumes by 1.5% on average. Its competing phases and elements may have used any of our builds. Put on one zero, their energies agreed within 0.13 meV per atom in nine of ten, but about one magnetic run in fifty ended in another state."}, "notes": ["A learned potential took the relaxation's first steps, and DFT finished it. No distortion of lower symmetry was looked for, except any that an order of spins or orbitals brings, so the crystal may be unstable against one.", "The hull is built from a list of measured and predicted phases of these elements, in the same method. Most of those were relaxed by a learned potential and then loosely by DFT, which in a few left the potential's cell as it was.", "In our tests the cohesive energies of 22 transition metals missed by 0.4 eV per atom on average, and a compound carries its elements' errors in proportion.", "The states at the Fermi level are averaged over about 0.1 eV.", "The formation energy is relative to hcp Y (ferromagnetic in r²SCAN, unlike the real metal; the moments lower that metal by about 40 meV per Y atom), fcc Ag, hcp Zn and α-Ga.", "Our list of phases has no other structure of this formula, so none was compared."], "structure": {"cell": {"a": 4.167, "c": 10.808}, "sites": [["Y", "2a", 0, 0, 0], ["Ag", "2c", 0, 0.5, 0.25], ["Zn", "2d", 0, 0.5, 0.75], ["Ga", "4e", 0, 0, 0.3888]], "relaxed_in": "r²SCAN", "before_relaxation": {"source": "a calculated one from the Alexandria database", "space_group": "I-4m2", "cell": {"a": 4.191, "c": 10.963}, "sites": [["Y", "2a", 0, 0, 0], ["Ag", "2c", 0, 0.5, 0.25], ["Zn", "2d", 0, 0.5, 0.75], ["Ga", "4e", 0, 0, 0.3897]]}}, "values": {"formation_energy_eV_per_atom": -0.464, "energy_above_hull_meV_per_atom": 30, "cohesive_energy_eV_per_atom": 3.29, "band_gap_eV": 0.0, "states_at_fermi_level_per_eV_per_atom": 0.33, "unenhanced_sommerfeld_coefficient_mJ_per_K2_per_mol_of_atoms": 0.77, "density_g_per_cm3": 7.11, "volume_Å3_per_atom": 18.77, "magnetic_order": "none", "dimensions_of_bonding": 3, "is_polar": false, "nearest_neighbours_Å": {"Ga–Ga": 2.4, "Ag–Ga": 2.57, "Zn–Ga": 2.57, "Y–Ga": 3.18}, "neighbours": {"Y": "8 Ga at 3.18 Å, 4 Ag at 3.41 Å and 4 Zn at 3.41 Å", "Ag": "4 Ga at 2.57 Å, 4 Zn at 2.95 Å and 4 Y at 3.41 Å [distorted cuboctahedron]", "Zn": "4 Ga at 2.57 Å, 4 Ag at 2.95 Å and 4 Y at 3.41 Å [distorted cuboctahedron]", "Ga": "1 Ga at 2.40 Å, 2 Ag at 2.57 Å, 2 Zn at 2.57 Å and 4 Y at 3.18 Å"}, "lowest_mixture_of_other_formulas": [{"formula": "YZn2Ga2", "space_group": "I4/mmm", "share_of_atoms": 0.5, "formation_energy_eV_per_atom": -0.524, "structure_is_by_analogy": true}, {"formula": "YGa2", "space_group": "P6/mmm", "share_of_atoms": 0.3, "formation_energy_eV_per_atom": -0.773, "structure_is_from": "the Materials Project"}, {"formula": "Ag", "share_of_atoms": 0.2}], "energy_above_that_mixture_meV_per_atom": 30}, "notes_on_the_results": {"notes": ["No lower state came from starting with parallel or opposed spins."]}, "run_times": {"relaxation_and_ground_state": ["The learned potential PET-MAD, first guess at the structure, which DFT may not use (5 atoms): 12 s on 4 vCPUs (Intel Xeon).", "r²SCAN single point, 10 runs: from 8 s (5 atoms, 392 k-points, light settings) to 29 s (10 atoms, 200 k-points, spin-polarised, light settings) on 4 vCPUs (AMD EPYC), summing to 2.4 min.", "r²SCAN single point (10 atoms, 288 k-points, spin-polarised, light settings): 15 s on 16 vCPUs (AMD EPYC).", "r²SCAN relaxation, 2 runs (5 atoms): 15 s (400 k-points, 5 steps) and 19 s (972 k-points, 3 steps) on 4 vCPUs (AMD EPYC).", "r²SCAN single point with band energies (5 atoms, 512 k-points, bands at 210 k-points): 21 s on 4 vCPUs (AMD EPYC).", "Together these used 18 vCPU-minutes."]}}